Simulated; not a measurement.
{"series": "CH3CH2CH3* → CH3CHCH3* + H*, on the clean faces of conductors", "what_changes": "the face", "about": "These values are gathered from the members' own records, and the series may have further members that aren't given here. A pair of members is compared in the methods that have both. The methods disagree on it if two put it in opposite orders, each by more than any stated margin, and it's otherwise too close to tell if one is within that margin. Signs are counted likewise. A percentage is null where the mean size is within the margin. Agreement between methods doesn't show that they're right.", "quantities": [{"quantity": "the reaction's energy, in eV", "methods_and_checks": ["Plane-wave PAW DFT. rev-vdW-DF2 made the structures and vibrations, from starts that learned potentials proposed, and r²SCAN+rVV10, optB88-vdW and RPBE are single points on those structures. optB88-vdW is close kin to rev-vdW-DF2, so their agreement shows little, and RPBE has no dispersion, so it binds large fragments too weakly. A star marks what is adsorbed. Each fragment is alone in its cell on a clean face, where a film that grows is crowded and rough. Energies are electronic, with no zero-point energy unless they say so. Against 9 binding energies of H, O and small molecules on Ru, Rh and Ir, derived from measurements, the mean absolute error was 0.33 eV (29% of the mean size) in rev-vdW-DF2, 0.49 (43%) in r²SCAN+rVV10, 0.33 (29%) in optB88-vdW and 0.29 (25%) in RPBE. In rev-vdW-DF2, all of them were too strong. RPBE's error is mostly that of NH₃ and two alkanes, which it binds too weakly or not at all. In rev-vdW-DF2, 7 differences between them of over 0.2 eV (0.61 on average) were 25% off, and 100% had the right sign. So rev-vdW-DF2 missed our pass mark (0.2 eV and 25%, with differences under 50% off and 85% right in sign). Trends between faces are barely tested. No measured case had a halogen, a precursor or a large ligand, or was on Mo or a compound."], "members": [{"member": "Al₃Ti(110)", "rev-vdW-DF2": 0.55, "r²SCAN+rVV10": 0.6, "optB88-vdW": 0.54, "RPBE": 0.88}, {"member": "C49-TiSi₂(021)", "rev-vdW-DF2": -0.37, "r²SCAN+rVV10": -0.53, "optB88-vdW": -0.29, "RPBE": 0.16}, {"member": "C54-TiSi₂(111)", "rev-vdW-DF2": 0.11, "r²SCAN+rVV10": 0.06, "optB88-vdW": 0.19, "RPBE": 0.5}, {"member": "C54-TiSi₂(131)", "rev-vdW-DF2": 0.27, "r²SCAN+rVV10": 0.27, "optB88-vdW": 0.3, "RPBE": 0.59}, {"member": "CoSi(100)", "rev-vdW-DF2": 0.23, "r²SCAN+rVV10": 0.15, "optB88-vdW": 0.3, "RPBE": 0.54}, {"member": "NiAl(100)", "rev-vdW-DF2": -0.56, "r²SCAN+rVV10": -0.61, "optB88-vdW": -0.61, "RPBE": -0.24}, {"member": "NiSi(010)", "rev-vdW-DF2": -0.52, "r²SCAN+rVV10": -0.78, "optB88-vdW": -0.48, "RPBE": -0.14}, {"member": "NiSi(111)", "rev-vdW-DF2": -0.88, "r²SCAN+rVV10": -1.09, "optB88-vdW": -0.86, "RPBE": -0.62}, {"member": "NiSi₂(111)", "rev-vdW-DF2": -0.37, "r²SCAN+rVV10": -0.58, "optB88-vdW": -0.37, "RPBE": -0.04}, {"member": "Ni₂Al₃(10-11)", "rev-vdW-DF2": -0.41, "r²SCAN+rVV10": -0.47, "optB88-vdW": -0.46, "RPBE": -0.14}, {"member": "TiN(100)", "rev-vdW-DF2": 1.07, "r²SCAN+rVV10": 0.82, "optB88-vdW": 0.97, "RPBE": 1.31}, {"member": "Ti₅Si₃(0001)", "note": "CH3CH2CH3* has no spin in r²SCAN+rVV10, which would make the slab a stronger magnet. Its energy includes rev-vdW-DF2's change with spin less the clean slab's, of -0.03 eV. CH3CH2CH3* had the program's warning on its electronic state: unconfirmed state. CH3CHCH3* has no spin in r²SCAN+rVV10, which would make the slab a stronger magnet. Its energy includes rev-vdW-DF2's change with spin less the clean slab's, of -0.03 eV. CH3CHCH3* had the program's warning on its electronic state: changed order, unconfirmed state. H* has no spin in r²SCAN+rVV10, which would make the slab a stronger magnet. Its energy includes rev-vdW-DF2's change with spin less the clean slab's, of -0.03 eV. H* had the program's warning on its electronic state: changed order, unconfirmed state.", "rev-vdW-DF2": -1.77, "r²SCAN+rVV10": -1.88, "optB88-vdW": -1.65, "RPBE": -1.19}, {"member": "W(110)", "rev-vdW-DF2": -0.45, "r²SCAN+rVV10": -0.65, "optB88-vdW": -0.31, "RPBE": -0.04}, {"member": "tetragonal MoSi₂(110)", "rev-vdW-DF2": 0.43, "r²SCAN+rVV10": 0.49, "optB88-vdW": 0.43, "RPBE": 0.77}, {"member": "tetragonal WSi₂(112)", "rev-vdW-DF2": -0.88, "r²SCAN+rVV10": -1.05, "optB88-vdW": -0.86, "RPBE": -0.67}, {"member": "γ-TiAl(110)", "rev-vdW-DF2": 0.2, "r²SCAN+rVV10": 0.22, "optB88-vdW": 0.19, "RPBE": 0.51}, {"member": "η₂-CuAl(001)", "rev-vdW-DF2": -0.03, "r²SCAN+rVV10": 0.06, "optB88-vdW": -0.12, "RPBE": 0.24}, {"member": "θ-CuAl₂(101)", "rev-vdW-DF2": 0.21, "r²SCAN+rVV10": -0.02, "optB88-vdW": 0.23, "RPBE": 0.5}], "agreement": {"margin": 0.05, "all methods but RPBE": {"on_each_member's_sign": {"agree": 16, "disagree": 1, "too_close_to_tell": 1}, "on_each_pair's_order": {"agree": 133, "disagree": 8, "too_close_to_tell": 12}}, "all methods": {"on_each_member's_sign": {"agree": 13, "disagree": 2, "too_close_to_tell": 3}, "on_each_pair's_order": {"agree": 132, "disagree": 8, "too_close_to_tell": 13}}, "r²SCAN+rVV10 against rev-vdW-DF2": {"on_each_member's_sign": {"agree": 16, "disagree": 0, "too_close_to_tell": 2}, "on_each_pair's_order": {"agree": 137, "disagree": 2, "too_close_to_tell": 14}, "mean_difference": -0.101, "mean_absolute_difference_as_percent_of_the_mean_size": 24.3, "mean_absolute_difference_in_changes_between_members_as_percent_of_their_mean_size": 18.4}, "optB88-vdW against rev-vdW-DF2": {"on_each_member's_sign": {"agree": 17, "disagree": 0, "too_close_to_tell": 1}, "on_each_pair's_order": {"agree": 138, "disagree": 1, "too_close_to_tell": 14}, "mean_difference": 0.0172, "mean_absolute_difference_as_percent_of_the_mean_size": 10.0, "mean_absolute_difference_in_changes_between_members_as_percent_of_their_mean_size": 10.4}, "RPBE against rev-vdW-DF2": {"on_each_member's_sign": {"agree": 14, "disagree": 1, "too_close_to_tell": 3}, "on_each_pair's_order": {"agree": 138, "disagree": 0, "too_close_to_tell": 15}, "mean_difference": 0.338, "mean_absolute_difference_as_percent_of_the_mean_size": 65.4, "mean_absolute_difference_in_changes_between_members_as_percent_of_their_mean_size": 13.7}}}, {"quantity": "the barrier, as the rise from the reactants to the highest of them, the top and the products, in eV", "methods_and_checks": ["Plane-wave PAW DFT. rev-vdW-DF2 made the structures and vibrations, from starts that learned potentials proposed, and r²SCAN+rVV10, optB88-vdW and RPBE are single points on those structures. optB88-vdW is close kin to rev-vdW-DF2, so their agreement shows little, and RPBE has no dispersion, so it binds large fragments too weakly. A star marks what is adsorbed. Each fragment is alone in its cell on a clean face, where a film that grows is crowded and rough. Energies are electronic, with no zero-point energy unless they say so. Against 15 barriers of small molecules on Ru, Rh, Ir and NiAl, derived from measurements (three are those of functionals that match molecular beams, one of them RPBE), the mean absolute error was 0.41 eV (46% of the mean size) in rev-vdW-DF2, 0.50 (55%) in r²SCAN+rVV10, 0.35 (39%) in optB88-vdW and 0.16 (18%) in RPBE. On average rev-vdW-DF2 put the 7 from the gas 0.56 eV (77%) too low, the 5 splittings on the surface 0.29 eV (31%) too low and the 3 recombinations 0.28 eV (22%) too high. In rev-vdW-DF2, 29 differences between them of over 0.2 eV (0.87 on average) were 58% off, and 86% had the right sign. So rev-vdW-DF2 missed our pass mark (0.2 eV and 25%, with differences under 50% off and 85% right in sign). RPBE met it. Trends between faces are barely tested. No measured case had a halogen, a precursor or a large ligand, or was on Mo or a silicide."], "members": [{"member": "Al₃Ti(110)", "rev-vdW-DF2": 1.55, "r²SCAN+rVV10": 1.58, "optB88-vdW": 1.59, "RPBE": 1.84}, {"member": "C49-TiSi₂(021)", "rev-vdW-DF2": 1.41, "r²SCAN+rVV10": 1.4, "optB88-vdW": 1.49, "RPBE": 1.76}, {"member": "C54-TiSi₂(111)", "rev-vdW-DF2": 1.44, "r²SCAN+rVV10": 1.5, "optB88-vdW": 1.52, "RPBE": 1.83}, {"member": "C54-TiSi₂(131)", "rev-vdW-DF2": 0.89, "r²SCAN+rVV10": 0.95, "optB88-vdW": 0.93, "RPBE": 1.17}, {"member": "CoSi(100)", "rev-vdW-DF2": 0.7, "r²SCAN+rVV10": 0.68, "optB88-vdW": 0.78, "RPBE": 0.92}, {"member": "NiAl(100)", "rev-vdW-DF2": 0.89, "r²SCAN+rVV10": 0.92, "optB88-vdW": 0.94, "RPBE": 1.21}, {"member": "NiSi(010)", "rev-vdW-DF2": 1.19, "r²SCAN+rVV10": 1.14, "optB88-vdW": 1.3, "RPBE": 1.54}, {"member": "NiSi(111)", "rev-vdW-DF2": 1.11, "r²SCAN+rVV10": 1.01, "optB88-vdW": 1.23, "RPBE": 1.36}, {"member": "NiSi₂(111)", "rev-vdW-DF2": 1.45, "r²SCAN+rVV10": 1.42, "optB88-vdW": 1.54, "RPBE": 1.78}, {"member": "Ni₂Al₃(10-11)", "rev-vdW-DF2": 1.03, "r²SCAN+rVV10": 1.08, "optB88-vdW": 1.08, "RPBE": 1.25}, {"member": "TiN(100)", "rev-vdW-DF2": 1.45, "r²SCAN+rVV10": 1.42, "optB88-vdW": 1.52, "RPBE": 1.78}, {"member": "Ti₅Si₃(0001)", "note": "CH3CH2CH3* has no spin in r²SCAN+rVV10, which would make the slab a stronger magnet. Its energy includes rev-vdW-DF2's change with spin less the clean slab's, of -0.03 eV. CH3CH2CH3* had the program's warning on its electronic state: unconfirmed state. CH3CHCH3* has no spin in r²SCAN+rVV10, which would make the slab a stronger magnet. Its energy includes rev-vdW-DF2's change with spin less the clean slab's, of -0.03 eV. CH3CHCH3* had the program's warning on its electronic state: changed order, unconfirmed state. H* has no spin in r²SCAN+rVV10, which would make the slab a stronger magnet. Its energy includes rev-vdW-DF2's change with spin less the clean slab's, of -0.03 eV. H* had the program's warning on its electronic state: changed order, unconfirmed state. The top has no spin in r²SCAN+rVV10, which would make the slab a stronger magnet. Its energy includes rev-vdW-DF2's change with spin less the clean slab's, of -0.03 eV. The top had the program's warning on its electronic state: unconfirmed state.", "rev-vdW-DF2": 0.33, "r²SCAN+rVV10": 0.35, "optB88-vdW": 0.43, "RPBE": 0.78}, {"member": "W(110)", "rev-vdW-DF2": 0.61, "r²SCAN+rVV10": 0.59, "optB88-vdW": 0.7, "RPBE": 0.86}, {"member": "tetragonal MoSi₂(110)", "rev-vdW-DF2": 0.99, "r²SCAN+rVV10": 1.07, "optB88-vdW": 1.06, "RPBE": 1.28}, {"member": "tetragonal WSi₂(112)", "rev-vdW-DF2": 1.35, "r²SCAN+rVV10": 1.28, "optB88-vdW": 1.46, "RPBE": 1.63}, {"member": "γ-TiAl(110)", "rev-vdW-DF2": 1.47, "r²SCAN+rVV10": 1.52, "optB88-vdW": 1.53, "RPBE": 1.84}, {"member": "η₂-CuAl(001)", "rev-vdW-DF2": 1.29, "r²SCAN+rVV10": 1.37, "optB88-vdW": 1.33, "RPBE": 1.56}, {"member": "θ-CuAl₂(101)", "rev-vdW-DF2": 1.49, "r²SCAN+rVV10": 1.39, "optB88-vdW": 1.56, "RPBE": 1.76}], "agreement": {"margin": 0.05, "all methods but RPBE": {"on_each_member's_sign": {"agree": 18, "disagree": 0}, "on_each_pair's_order": {"agree": 125, "disagree": 3, "too_close_to_tell": 25}}, "all methods": {"on_each_member's_sign": {"agree": 18, "disagree": 0}, "on_each_pair's_order": {"agree": 122, "disagree": 3, "too_close_to_tell": 28}}, "r²SCAN+rVV10 against rev-vdW-DF2": {"on_each_member's_sign": {"agree": 18, "disagree": 0}, "on_each_pair's_order": {"agree": 130, "disagree": 3, "too_close_to_tell": 20}, "mean_difference": 0.00167, "mean_absolute_difference_as_percent_of_the_mean_size": 4.3, "mean_absolute_difference_in_changes_between_members_as_percent_of_their_mean_size": 17.0}, "optB88-vdW against rev-vdW-DF2": {"on_each_member's_sign": {"agree": 18, "disagree": 0}, "on_each_pair's_order": {"agree": 133, "disagree": 0, "too_close_to_tell": 20}, "mean_difference": 0.075, "mean_absolute_difference_as_percent_of_the_mean_size": 6.5, "mean_absolute_difference_in_changes_between_members_as_percent_of_their_mean_size": 7.4}, "RPBE against rev-vdW-DF2": {"on_each_member's_sign": {"agree": 18, "disagree": 0}, "on_each_pair's_order": {"agree": 133, "disagree": 0, "too_close_to_tell": 20}, "mean_difference": 0.306, "mean_absolute_difference_as_percent_of_the_mean_size": 26.7, "mean_absolute_difference_in_changes_between_members_as_percent_of_their_mean_size": 17.4}}}]}